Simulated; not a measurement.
{"what": "The least recoil energy that knocks O off a surface, as in sputtering and in the ion step of plasma atomic layer etching", "surface": "bare cubic TaN(100), then modified (added O: 1 in the cell, or 1.3 per nm²)", "kick": "It's given to the O atom, along the outward normal.", "series": "Other records change the material, its ending, the modifier, its coverage, the kicked atoms or the angle.", "method": "Born–Oppenheimer molecular dynamics in plane-wave PAW DFT, with r²SCAN in VASP, a cutoff of 400 eV and no dipole correction. It has a shifted 2×2 mesh, Gaussian smearing of 0.2 eV, whose free energy it follows, and the PAW files N, O and Ta_pv.", "search": "The kicked atoms are given one common velocity, and the rest start still, at 0 K. Velocity Verlet moves them on VASP's forces, with no thermostat and a time step that keeps each move under about 0.1 Å. As bonds stretch, the electrons are solved again from spin-polarised starts, and a lower state is taken. A trial near the threshold then goes back to about where that state became the lower. The energy that it still gains is added to the outward motion of the kicked atoms and their ligands. A trial ends once the leading atom has turned back, or has come clear, with whatever it carries, by 2.5 Å more than the covalent radii's sum and at least 4 Å, or by 0.8 Å less once it's over the whole slab and pulled by under 0.2 eV/Å. One that does neither in 1.6 ps or 700 steps, or that nears the slab's next image, counts as not leaving. One that is clear counts as leaving if it has energy to spare. That is its kinetic energy along the normal, less the binding that remains and the numerical drift of the total energy, of which a hot molecule, or one with atoms that weren't kicked, is charged only its rise's share. The binding comes from the slab and the fragment calculated apart, each neutral and as it stands. Kicks are tried until one that takes it off and one that doesn't lie within 6%. That assumes that a stronger kick never does less, which can fail where the atom runs into others or can take them with it. Where that seemed likely, a weaker kick was tried too.", "limits": "This is one site and one direction, and counts only the first flight. What leaves is taken to be neutral, and the electrons stay in their lowest state that was found. Their total spin is free to change, which a real flight may be too quick for, and would then cost more. There are no vibrations, which would spread the threshold, and no spin–orbit coupling, which would lower it for a heavy open-shell atom. It isn't the ion energy at which sputtering begins, since an ion passes on only part of its energy, and that has to be turned outwards.", "check_against_measurements": "Three thresholds in r²SCAN were checked against electron-beam damage. A threshold's largest part is the energy to free an atom, which was checked by 24 elements' cohesive energies, without zero-point or spin–orbit terms. In r²SCAN those are a mean of 0.36 eV (6%) off, and the differences between elements 0.51 eV (25%), of which 94% have the right sign. The three thresholds meet the marks that were set beforehand, and those differences miss theirs, of 20%. Neither check has a surface of this sort, so it's unchecked.", "slab": "Ta₃₂N₃₂O, over 77 Å². The slab was cut from the bulk crystal, with 4 atomic layers. The lowest 2 are held at the bulk's places. The modified layer is the lowest, in r²SCAN+rVV10 in our DFT code, of those that learned potentials proposed after 4,290 trial structures. A plasma leaves a layer that is less ordered, and often thicker. A search found a rearranged form of the unmodified surface that r²SCAN+rVV10 puts 0.93 eV a cell lower, which wasn't used. Its lattice is r²SCAN+rVV10's, from our DFT code. Its free atoms were relaxed in r²SCAN in VASP, to a largest force of 0.03 eV/Å.", "threshold_in_r²SCAN": {"eV": 9.01, "between_eV": [8.648, 9.124], "found": "where the spare energy vanishes, by interpolation", "the_O_leaves_just_above_it_as": "O", "ratio_to_the_frozen_removal_energy": 1.02}, "the_kicked_atoms": {"about": "In r²SCAN, before the kick. Bonds are judged by distance, up to 1.25 times the covalent radii's sum, but none is counted between a compound's cations, and only one for an H on a non-metal. Bader's charges scatter by about 0.1 e between like atoms.", "kicked_mass_Da": 16.0, "depth_of_the_O_under_the_highest_atom_Å": 0.0, "bonds_to_the_rest_Å": {"O–Ta": [1.73]}, "Bader_charges_e": {"the_kicked_O": -0.95, "mean_of_the_atoms_that_hold_it": {"Ta": 2.46}}}, "frozen_removal_energy": {"about": "The energy to take the kicked atoms far away with every atom frozen, theirs and the slab's, as single points on the r²SCAN structure. The slab and the free atoms are each neutral, and each the lowest that a few starting spins led to. The other methods start from r²SCAN's electronic states, and only rVV10 has long-range dispersion. Nothing relaxes, so it's more than a desorption energy.", "eV": {"r²SCAN": 8.8, "r²SCAN+rVV10": 8.82, "PBEsol": 9.29, "RPBE": 8.56}, "the_methods": "agree that it costs energy", "spread_eV": 0.73, "spread_%_of_r²SCAN's": 8.3, "moments_in_r²SCAN_μB": {"free O": 2, "the slab that is left": 0.42}}, "trials_in_r²SCAN": [{"kick_eV": 8.648, "outcome": "O comes clear, but would fall back", "after_fs": 95, "steps_calculated": 47, "highest_rise_Å": 2.77, "kinetic_energy_along_the_normal_eV": 0.06, "binding_that_remains_eV": 0.44, "spare_eV": -0.41, "gained_by_changes_of_spin_state_eV": 0.04, "drift_of_the_total_energy_%_of_the_kick": 0.3}, {"kick_eV": 9.124, "outcome": "O leaves", "after_fs": 60, "steps_calculated": 36, "highest_rise_Å": 2.75, "kinetic_energy_along_the_normal_eV": 0.55, "binding_that_remains_eV": 0.41, "spare_eV": 0.12, "gained_by_changes_of_spin_state_eV": 0.03, "drift_of_the_total_energy_%_of_the_kick": 0.2}, {"kick_eV": 12.69, "outcome": "O leaves", "after_fs": 36, "steps_calculated": 40, "highest_rise_Å": 3.03, "kinetic_energy_along_the_normal_eV": 4.17, "binding_that_remains_eV": 0.35, "spare_eV": 3.81, "gained_by_changes_of_spin_state_eV": 0.71, "drift_of_the_total_energy_%_of_the_kick": 0.1}], "the_slowest_flight_that_left": {"about": "In r²SCAN, after the kick of 9.124 eV. The rise, the kinetic energy and the pull are along the normal, for the centre of mass of the kicked atoms with any ligands that hung on them, less any that have broken away. Their moment is that within the PAW spheres, which hold only part of it.", "columns": ["fs", "rise_Å", "kinetic_energy_eV", "the_cell's_potential_energy_eV", "pull_back_eV_per_Å", "moment_μB"], "rows": [[5.49, 0.53, 6.01, 3.14, 7.57, 0.0], [12.89, 1.05, 2.88, 6.13, 3.78, 0.92], [23.46, 1.58, 1.51, 7.48, 1.74, 1.16], [35.08, 2.02, 0.97, 8.09, 0.84, 1.27], [51.68, 2.53, 0.64, 8.44, 0.56, 1.31]], "hardest_pull_eV_per_Å": 7.63, "at_a_rise_of_Å": 0.44, "as_O_comes_clear": {"angle_from_the_normal_deg": 2, "kinetic_energy_of_its_sideways_motion_eV": 0.0, "kinetic_energy_of_the_slab_eV": 0.08, "largest_move_of_an_atom_of_the_slab_Å": 0.17}}, "least_energy_of_a_particle_that_could_give_the_kick": {"about": "By the kinematics of one elastic head-on collision, from the r²SCAN threshold. They hold only for one direct hit from behind the atom, as by an electron that has crossed a thin foil, and aren't thresholds for a plasma's ions.", "an_ion_eV": {"He": 14.1, "Ne": 9.14, "Ar": 11.0, "Kr": 16.7, "Xe": 23.3}, "an_electron_keV": 62.0}, "tests_of_the_method": {"The frozen removal energy in r²SCAN on a shifted 4×4 mesh": {"eV": 8.69, "difference_eV": -0.11, "difference_%": -1.2}, "The frozen removal energy in r²SCAN with harder or semicore PAW files at 600 eV": {"eV": 8.72, "difference_eV": -0.07, "difference_%": -0.8}}, "structure": {"about": "In Å, with atoms counted from 0.", "cell": [[8.774, 0.0, 0.0], [0.0, 8.774, 0.0], [0.0, 0.0, 22.9]], "symbols": ["Ta", "Ta", "Ta", "Ta", "Ta", "Ta", "Ta", "Ta", "N", "N", "N", "N", "N", "N", "N", "N", "Ta", "Ta", "Ta", "Ta", "Ta", "Ta", "Ta", "Ta", "N", "N", "N", "N", "N", "N", "N", "N", "Ta", "Ta", "Ta", "Ta", "Ta", "Ta", "Ta", "Ta", "N", "N", "N", "N", "N", "N", "N", "N", "Ta", "Ta", "Ta", "Ta", "Ta", "Ta", "Ta", "Ta", "N", "N", "N", "N", "N", "N", "N", "N", "O"], "positions": [[2.194, 4.387, 2.0], [4.387, 6.581, 2.0], [2.194, 0.0, 2.0], [4.387, 2.194, 2.0], [6.581, 4.387, 2.0], [0.0, 6.581, 2.0], [6.581, 0.0, 2.0], [0.0, 2.194, 2.0], [4.387, 4.387, 2.0], [6.581, 6.581, 2.0], [4.387, 0.0, 2.0], [6.581, 2.194, 2.0], [0.0, 4.387, 2.0], [2.194, 6.581, 2.0], [0.0, 0.0, 2.0], [2.194, 2.194, 2.0], [4.387, 4.387, 4.194], [6.581, 6.581, 4.194], [4.387, 0.0, 4.194], [6.581, 2.194, 4.194], [0.0, 4.387, 4.194], [2.194, 6.581, 4.194], [0.0, 0.0, 4.194], [2.194, 2.194, 4.194], [6.581, 4.387, 4.194], [0.0, 6.581, 4.194], [6.581, 0.0, 4.194], [0.0, 2.194, 4.194], [2.194, 4.387, 4.194], [4.387, 6.581, 4.194], [2.194, 0.0, 4.194], [4.387, 2.194, 4.194], [6.712, 4.28, 6.487], [-0.091, 6.682, 6.488], [6.682, -0.091, 6.487], [-0.08, 2.295, 6.491], [2.334, 4.247, 6.442], [4.279, 6.714, 6.486], [2.294, -0.08, 6.493], [4.248, 2.336, 6.442], [0.15, 4.498, 6.415], [2.075, 6.46, 6.379], [0.116, 0.117, 6.408], [2.098, 2.098, 6.496], [4.537, 4.54, 6.387], [6.468, 6.468, 6.408], [4.497, 0.153, 6.416], [6.461, 2.075, 6.379], [-0.055, 4.429, 8.473], [2.224, 6.641, 8.448], [-0.042, -0.042, 8.479], [2.186, 2.188, 9.183], [4.406, 4.405, 8.437], [6.599, 6.6, 8.474], [4.428, -0.052, 8.474], [6.638, 2.227, 8.448], [2.19, 4.355, 8.637], [4.399, 6.575, 8.85], [2.214, 0.056, 8.732], [4.354, 2.191, 8.641], [6.574, 4.402, 8.854], [0.034, 6.578, 8.846], [6.577, 0.035, 8.844], [0.054, 2.216, 8.73], [2.215, 2.221, 10.91]], "held_atoms": [0, 1, 2, 3, 4, 5, 6, 7, 8, 9, 10, 11, 12, 13, 14, 15, 16, 17, 18, 19, 20, 21, 22, 23, 24, 25, 26, 27, 28, 29, 30, 31], "kicked_atoms": [64], "direction_of_the_kick": [0, 0, 1], "moves_of_over_0.2_Å_by_the_end_of_the_trial_at_9.124_eV": {"O 64": [-0.03, -0.03, 2.75]}}, "run_times": ["r²SCAN relaxation in VASP (65 atoms): 1,074 s on 32 vCPUs (Intel Xeon).", "single point in VASP (r²SCAN), 9 runs (64 to 65 atoms): 331 to 5,764 s each on 32 vCPUs (AMD EPYC, Intel Xeon).", "single points of a free atom or molecule in VASP, in several spin states (r²SCAN), 2 runs (1 atoms): 37 to 46 s each on 16 vCPUs (AMD EPYC).", "a leg of a r²SCAN trajectory in VASP, 9 runs (65 atoms): 3,024 to 8,021 s each on 32 vCPUs (AMD EPYC, Intel Xeon).", "single points in VASP (r²SCAN, r²SCAN+rVV10, PBEsol, RPBE), 2 runs (64 to 65 atoms): 439 to 918 s each on 32 vCPUs (Intel Xeon).", "single points of a free atom or molecule in VASP, in several spin states (r²SCAN, r²SCAN+rVV10, PBEsol, RPBE) (1 atoms): 45 s on 16 vCPUs (AMD EPYC).", "r²SCAN single point in VASP, with Bader's charges by critic2 (65 atoms): 308 s on 32 vCPUs (Intel Xeon)."]}